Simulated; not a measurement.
{"formula": "Mg3N2", "space_group": "Ia-3", "property": "point defect", "of": {"defect": "V on Mg's site"}, "method": {"name": "HSE06 supercell at one k-point, with the atoms held where r²SCAN left them after a search in PBEsol, and corrected for its size", "program": "VASP 6.6.1, with our DFT code for the band gap and the permittivities, and pydefect 0.10.1 for the correction", "known_error": "Twelve levels of V to Ni in five semiconductors, none an oxide or halide, lay 0.2 eV too near the valence band on average and up to 0.75."}, "notes": ["Where V has a partly filled d or f shell, its levels are less sure, since its structures and spins are r²SCAN's, and a hybrid too can misplace such a shell.", "Only the nearest neighbours are listed, so longer bonds may be left out.", "The remaining notes are on the crystal's structure and ground state.", "The gap in r²SCAN is typically 20 to 30% too narrow, by our tests."], "caution": "Some of these results are doubtful; see the notes after them.", "values": {"host_band_gap_eV": 2.75, "stable_charges": [3, 2, 1, 0], "further_charges_may_be_stable": true, "transition_levels": [{"charges": "+3/+2", "above_valence_band_eV": 1.04, "below_conduction_band_eV": 1.72}, {"charges": "+2/+1", "above_valence_band_eV": 1.62, "below_conduction_band_eV": 1.13}, {"charges": "+1/0", "above_valence_band_eV": null, "below_conduction_band_eV": null}]}, "structure": {"cell": {"a": 9.932}, "sites": [["Mg", "48e", 0.0978, 0.139, 0.6323], ["N", "8a", 0, 0, 0], ["N", "24d", 0.2808, 0, 0.25]], "relaxed_in": "r²SCAN", "starting_structure": "a calculated one from the Materials Project"}, "ground_state": {"method": "r²SCAN", "program": "our DFT code", "energy_above_hull_meV_per_atom": 0, "magnetic_order": "none"}, "notes_on_the_results": {"notes": ["Charges from +3 to −1 were calculated, in a supercell of 80 atoms whose images lie 9.9 Å apart. There, at one mean-value k-point, away from Γ, VASP relaxed 23 defect structures with PBEsol, and then, with r²SCAN, the best at each charge that the defect held. A relaxation stops, often at its first step in the second functional, once it is predicted to gain under 4 meV more in the first or 8 meV in the second, and that gain is counted. One that runs out of steps may have up to 50 meV left. The size correction (after Kumagai and Oba) uses a static permittivity of 9.7.", "VASP then ran HSE06 on four of the defect's structures and on the perfect cell, with the atoms held. Those are the states that were stable in r²SCAN or might become so, and the hybrid hasn't tested any other charge. The valence-band top is the perfect cell's highest level, moved by r²SCAN's step from its k-point to the true top, and the gap of 2.8 eV is HSE06's by our DFT code.", "As the Fermi level rises through the gap, the defect's charge goes from +3 to +2, then +1, then 0. (+3/+2) lies 1.04 eV above the valence-band top and 1.72 eV below the conduction-band bottom. (+2/+1) lies 1.62 eV above the valence-band top and 1.13 eV below the conduction-band bottom. (+1/0) isn't settled: at a charge of 0, a further electron may well be held like the one before it, but this method can't show by how much. It isn't known whether the defect can turn negative.", "Counting from the valence-band top, the study from r²SCAN's energies, in the same gap, has (+3/+2) at 1.41 eV; (+2/+1) at 1.93 eV; (+1/0) not settled.", "At a charge of +3, it has 4 N at 1.84 to 1.87 Å, where Mg had 4 N at 2.08 to 2.17 Å. At a charge of +2, with one unpaired electron and 93% of the atoms' spin on one V, it has 4 N at 1.89 to 2.00 Å, where Mg had 4 N at 2.08 to 2.17 Å. At a charge of +1, with two unpaired electrons and 97% of the atoms' spin on one V, it has 4 N at 2.03 to 2.11 Å, where Mg had 4 N at 2.08 to 2.17 Å.", "These further numbers aren't settled. By HSE06's own states, at +3, +2, +1 and 0, (+1/0) lies 0.16 eV inside the conduction band.", "HSE06 often makes so wide a gap too narrow, by a few tenths of an eV or, in the widest, by over 2 eV, so levels may lie further from one edge or both than is given, and one just inside the true gap may be missed."]}, "run_times": {"this_property": ["Our DFT code, r²SCAN single point (40 atoms, 3×3×3 k-mesh): 6 s on 4 vCPUs (Intel Xeon).", "Our DFT code, HSE06 single point with band energies (40 atoms, 3×3×3 k-mesh, bands at 1 k-point): 51 s on 16 vCPUs (AMD EPYC).", "Our DFT code, r²SCAN single point with band energies (40 atoms, 32 k-points, bands at 4 k-points): 11 s on 4 vCPUs (Intel Xeon).", "Our DFT code, r²SCAN DFPT Γ-point phonons, permittivity and Born charges with their ground state (40 atoms, 32 k-points, 32-point k-mesh for the density and further k-points of its own for the field's response): 98 s on 16 vCPUs (AMD EPYC).", "pydefect, finite-size charge corrections, 26 runs: 2 to 3 s each on 4 vCPUs, summing to 60 s.", "Its runs, timed or not, include those on the perfect crystal, and the semilocal search for the defect's structures."]}}